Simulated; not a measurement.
{"formula": "Hg(OH)F", "space_group": "P2_12_12_1", "property": "Bader charges", "method": {"name": "r²SCAN, with Bader's analysis of the density", "program": "our DFT code", "known_error": "In our tests on over 100 crystals, our DFT code's and VASP's mean charges of an element differed by 0.01 e in the median, and by about 0.3 e at most, in perchlorates, where our DFT code's match a calculation with all the electrons."}, "notes": ["A Bader charge is not an oxidation state: in a salt it's usually smaller, and in an alloy it also counts how the atoms share the space.", "Our own script averages the atoms' charges, and gives any maximum of the density on a bond between two like atoms of a non-metal or metalloid to those atoms.", "The values leave out spin–orbit coupling.", "The remaining notes are on the crystal's structure and ground state.", "The gap in r²SCAN is typically 20 to 30% too narrow, by our tests."], "structure": {"cell": {"a": 4.945, "b": 5.969, "c": 6.921}, "sites": [["Hg", "4a", 0.2463, 0.0039, 0.1386], ["O", "4a", 0.0361, 0.9023, 0.3891], ["H", "4a", 0.1397, 0.4893, 0.1081], ["F", "4a", 0.0957, 0.392, 0.6109]], "relaxed_in": "r²SCAN", "starting_structure": "a measured one from the Crystallography Open Database"}, "values": {"mean_charges_e": {"Hg": 1.18, "O": -1.08, "H": 0.66, "F": -0.76}, "mean_basin_volumes_Å3": {"Hg": 20.3, "O": 14.3, "H": 1.3, "F": 15.2}}, "ground_state": {"method": "r²SCAN", "program": "our DFT code", "energy_above_hull_meV_per_atom": 0, "magnetic_order": "none"}, "run_times": {"this_property": ["Our DFT code, r²SCAN single point with Bader charges (16 atoms, 180 k-points): 26 s on 4 vCPUs (AMD EPYC)."]}}